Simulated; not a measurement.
{"series": "Crystals in P2_13 with 4 Si and 4 X in the primitive cell: Hall coefficients", "what_changes": "the element X, and at times its site or the structure's type", "about": "These values are gathered from the members' own records, and the series may have further members that aren't given here. A pair of members is compared in the methods that have both. The methods disagree on it if two put it in opposite orders, each by more than any stated margin, and it's otherwise too close to tell if one is within that margin. Signs are counted likewise. A percentage is null where the mean size is within the margin. Agreement between methods doesn't show that they're right.", "quantities": [{"quantity": "the mean weak-field Hall coefficient at 295 K, for equal mean free paths, in 1e-10 m³/C", "methods_and_checks": ["Plane-wave PAW DFT, on perfect crystals at zero pressure, some of which may really be disordered, or stable only at another pressure or temperature. The main method is r²SCAN. Every method takes the main one's 0 K lattice. The transport is semiclassical, and the scattering isn't calculated: all states are assumed to have equal paths. The mean is a third of the Hall tensor's trace, and is negative for electrons. Our Hall coefficients missed their lab check, which was fixed beforehand for equal paths. In 15 nonmagnetic compounds at room temperature, two of them silicides and none an aluminide, the main method's differed from the measured ones by a median 59%, with one sign wrong, and 5 of 14 elements' signs were wrong too. For equal times the compounds' differed by 57%, with no sign wrong. With the phonons' own scattering they differed by 39%, with no sign wrong, in the 14 that gave a value. Most of the measurements are of films or were read off figures, and three doubtful ones were left out. Other studies of three of our worst misses, which we looked for only afterwards, differ from those used by up to tenfold and lie nearer to ours, so these figures may overstate our errors up to twofold."], "members": [{"member": "CoSi (P2_13)", "note": "In HSE06 its Fermi surface is small, so a slight shift of its bands or slight doping could change these values greatly. In HSE06 the program warned of a possible lower state, with a gap or unpaired spins, though true metals can get that warning too. None was searched for. At 0 K, finer settings move r²SCAN's Hall tensor for equal paths by over 5% of its largest component. In r²SCAN its bands' parts of the mean Hall coefficient for equal paths nearly cancel, so unequal scattering could change even its sign. ", "r²SCAN": -17.4, "PBEsol": -8.85, "LAK": -29.3, "HSE06": -191.0}, {"member": "RhSi (P2_13)", "note": "The mean Hall coefficient's sign depends on the scattering: r²SCAN's for equal paths is the opposite of that for equal times and the phonons' own scattering in r²SCAN, and so may be wrong. In r²SCAN its bands' parts of the mean Hall coefficient for equal paths nearly cancel, so unequal scattering could change even its sign. In PBEsol the Hall tensor's terms change sharply with energy, which our row of energies may not resolve, so at 295 K it may be 10% off or more.", "r²SCAN": 1.48, "PBEsol": 3.86, "LAK": -1.06, "HSE06": -8.2, "r²SCAN with spin–orbit coupling": -0.453}, {"member": "ReSi (P2_13)", "note": "In HSE06 the program warned of a possible lower state, with a gap or unpaired spins, though true metals can get that warning too. None was searched for. The mean Hall coefficient's sign depends on the scattering: r²SCAN's for equal paths is the opposite of that for equal times, and so may be wrong. In r²SCAN its bands' parts of the mean Hall coefficient for equal paths nearly cancel, so unequal scattering could change even its sign.", "r²SCAN": 0.297, "PBEsol": 0.25, "LAK": 0.292, "HSE06": 0.273, "r²SCAN with spin–orbit coupling": 0.264}], "agreement": {"margin": 0.05, "all methods": {"on_each_member's_sign": {"agree": 2, "disagree": 1}, "on_each_pair's_order": {"agree": 2, "disagree": 1}}, "PBEsol against r²SCAN": {"on_each_member's_sign": {"agree": 3, "disagree": 0}, "on_each_pair's_order": {"agree": 3, "disagree": 0}, "mean_difference": 3.63, "mean_absolute_difference_as_percent_of_the_mean_size": 57.2, "mean_absolute_difference_in_changes_between_members_as_percent_of_their_mean_size": 45.5}, "LAK against r²SCAN": {"on_each_member's_sign": {"agree": 2, "disagree": 1}, "on_each_pair's_order": {"agree": 2, "disagree": 1}, "mean_difference": -4.82, "mean_absolute_difference_as_percent_of_the_mean_size": 75.3, "mean_absolute_difference_in_changes_between_members_as_percent_of_their_mean_size": 63.0}, "HSE06 against r²SCAN": {"on_each_member's_sign": {"agree": 2, "disagree": 1}, "on_each_pair's_order": {"agree": 2, "disagree": 1}, "mean_difference": -61.1, "mean_absolute_difference_as_percent_of_the_mean_size": 955.9, "mean_absolute_difference_in_changes_between_members_as_percent_of_their_mean_size": 919.4}, "r²SCAN with spin–orbit coupling against r²SCAN": {"on_each_member's_sign": {"agree": 1, "disagree": 1}, "on_each_pair's_order": {"agree": 0, "disagree": 1}, "mean_difference": -0.983, "mean_absolute_difference_as_percent_of_the_mean_size": 110.6, "mean_absolute_difference_in_changes_between_members_as_percent_of_their_mean_size": 160.6}}}, {"quantity": "the mean weak-field Hall coefficient at 295 K, for equal relaxation times, in 1e-10 m³/C", "methods_and_checks": ["Plane-wave PAW DFT, on perfect crystals at zero pressure, some of which may really be disordered, or stable only at another pressure or temperature. The main method is r²SCAN. Every method takes the main one's 0 K lattice. The transport is semiclassical, and the scattering isn't calculated: all states are assumed to have equal times. The mean is a third of the Hall tensor's trace, and is negative for electrons. Our Hall coefficients missed their lab check, which was fixed beforehand for equal paths. In 15 nonmagnetic compounds at room temperature, two of them silicides and none an aluminide, the main method's differed from the measured ones by a median 59%, with one sign wrong, and 5 of 14 elements' signs were wrong too. For equal times the compounds' differed by 57%, with no sign wrong. With the phonons' own scattering they differed by 39%, with no sign wrong, in the 14 that gave a value. Most of the measurements are of films or were read off figures, and three doubtful ones were left out. Other studies of three of our worst misses, which we looked for only afterwards, differ from those used by up to tenfold and lie nearer to ours, so these figures may overstate our errors up to twofold."], "members": [{"member": "CoSi (P2_13)", "note": "In HSE06 its Fermi surface is small, so a slight shift of its bands or slight doping could change these values greatly. In HSE06 the program warned of a possible lower state, with a gap or unpaired spins, though true metals can get that warning too. None was searched for. At 0 K, finer settings move r²SCAN's Hall tensor for equal paths by over 5% of its largest component. In r²SCAN its bands' parts of the mean Hall coefficient for equal paths nearly cancel, so unequal scattering could change even its sign. ", "r²SCAN": -93.1, "PBEsol": -72.1, "LAK": -117.0, "HSE06": -522.0}, {"member": "RhSi (P2_13)", "note": "The mean Hall coefficient's sign depends on the scattering: r²SCAN's for equal paths is the opposite of that for equal times and the phonons' own scattering in r²SCAN, and so may be wrong. In r²SCAN its bands' parts of the mean Hall coefficient for equal paths nearly cancel, so unequal scattering could change even its sign. In PBEsol the Hall tensor's terms change sharply with energy, which our row of energies may not resolve, so at 295 K it may be 10% off or more.", "r²SCAN": -44.7, "PBEsol": -41.2, "LAK": -46.3, "HSE06": -71.6, "r²SCAN with spin–orbit coupling": -48.0}, {"member": "ReSi (P2_13)", "note": "In HSE06 the program warned of a possible lower state, with a gap or unpaired spins, though true metals can get that warning too. None was searched for. The mean Hall coefficient's sign depends on the scattering: r²SCAN's for equal paths is the opposite of that for equal times, and so may be wrong. In r²SCAN its bands' parts of the mean Hall coefficient for equal paths nearly cancel, so unequal scattering could change even its sign.", "r²SCAN": -0.336, "PBEsol": -0.419, "LAK": -0.377, "HSE06": -0.426, "r²SCAN with spin–orbit coupling": 0.169}], "agreement": {"margin": 0.05, "all methods": {"on_each_member's_sign": {"agree": 2, "disagree": 1}, "on_each_pair's_order": {"agree": 3, "disagree": 0}}, "PBEsol against r²SCAN": {"on_each_member's_sign": {"agree": 3, "disagree": 0}, "on_each_pair's_order": {"agree": 3, "disagree": 0}, "mean_difference": 8.14, "mean_absolute_difference_as_percent_of_the_mean_size": 17.8, "mean_absolute_difference_in_changes_between_members_as_percent_of_their_mean_size": 22.7}, "LAK against r²SCAN": {"on_each_member's_sign": {"agree": 3, "disagree": 0}, "on_each_pair's_order": {"agree": 3, "disagree": 0}, "mean_difference": -8.51, "mean_absolute_difference_as_percent_of_the_mean_size": 18.5, "mean_absolute_difference_in_changes_between_members_as_percent_of_their_mean_size": 25.7}, "HSE06 against r²SCAN": {"on_each_member's_sign": {"agree": 3, "disagree": 0}, "on_each_pair's_order": {"agree": 3, "disagree": 0}, "mean_difference": -152.0, "mean_absolute_difference_as_percent_of_the_mean_size": 330.0, "mean_absolute_difference_in_changes_between_members_as_percent_of_their_mean_size": 462.3}, "r²SCAN with spin–orbit coupling against r²SCAN": {"on_each_member's_sign": {"agree": 1, "disagree": 1}, "on_each_pair's_order": {"agree": 1, "disagree": 0}, "mean_difference": -1.4, "mean_absolute_difference_as_percent_of_the_mean_size": 8.4, "mean_absolute_difference_in_changes_between_members_as_percent_of_their_mean_size": 8.6}}}, {"quantity": "the mean weak-field Hall coefficient at 295 K, for the phonons' own scattering, in 1e-10 m³/C", "methods_and_checks": ["Plane-wave PAW DFT, on perfect crystals at zero pressure, some of which may really be disordered, or stable only at another pressure or temperature. The main method is r²SCAN. The linearised Boltzmann equation was solved at 295 K, at each functional's own 0 K lattice and without spin–orbit coupling, with harmonic phonons and their couplings from density-functional perturbation theory. It leaves out thermal expansion, anharmonicity, defects and all other scattering. The mean is a third of the Hall tensor's trace, and is negative for electrons. Our Hall coefficients missed their lab check, which was fixed beforehand for equal paths. In 15 nonmagnetic compounds at room temperature, two of them silicides and none an aluminide, the main method's differed from the measured ones by a median 59%, with one sign wrong, and 5 of 14 elements' signs were wrong too. For equal times the compounds' differed by 57%, with no sign wrong. With the phonons' own scattering they differed by 39%, with no sign wrong, in the 14 that gave a value. Most of the measurements are of films or were read off figures, and three doubtful ones were left out. Other studies of three of our worst misses, which we looked for only afterwards, differ from those used by up to tenfold and lie nearer to ours, so these figures may overstate our errors up to twofold."], "members": [{"member": "CoSi (P2_13)", "note": "In HSE06 its Fermi surface is small, so a slight shift of its bands or slight doping could change these values greatly. In HSE06 the program warned of a possible lower state, with a gap or unpaired spins, though true metals can get that warning too. None was searched for.", "r²SCAN": -159.0}, {"member": "RhSi (P2_13)", "r²SCAN": -55.3}]}, {"quantity": "the transverse magnetoresistance at 295 K, in 10 T and for a path of 10 nm, in %", "methods_and_checks": ["Plane-wave PAW DFT, on perfect crystals at zero pressure, some of which may really be disordered, or stable only at another pressure or temperature. The main method is r²SCAN. Every method takes the main one's 0 K lattice. The transport is semiclassical, and the scattering isn't calculated: all states are assumed to have equal paths. It's a mean over three axes at right angles, and has no lab check."], "members": [{"member": "CoSi (P2_13)", "note": "In HSE06 its Fermi surface is small, so a slight shift of its bands or slight doping could change these values greatly. In HSE06 the program warned of a possible lower state, with a gap or unpaired spins, though true metals can get that warning too. None was searched for.", "r²SCAN": 1.6, "PBEsol": 1.6, "LAK": 1.6, "HSE06": 2.5}, {"member": "RhSi (P2_13)", "r²SCAN": 1.7, "PBEsol": 1.8, "LAK": 1.6, "HSE06": 1.8, "r²SCAN with spin–orbit coupling": 2.1}, {"member": "ReSi (P2_13)", "note": "In HSE06 the program warned of a possible lower state, with a gap or unpaired spins, though true metals can get that warning too. None was searched for.", "r²SCAN": 0.52, "PBEsol": 0.55, "LAK": 0.51, "HSE06": 0.4, "r²SCAN with spin–orbit coupling": 0.91}], "agreement": {"margin": 0.01, "all methods": {"on_each_member's_sign": {"agree": 3, "disagree": 0}, "on_each_pair's_order": {"agree": 2, "disagree": 1}}, "PBEsol against r²SCAN": {"on_each_member's_sign": {"agree": 3, "disagree": 0}, "on_each_pair's_order": {"agree": 3, "disagree": 0}, "mean_difference": 0.0433, "mean_absolute_difference_as_percent_of_the_mean_size": 3.4, "mean_absolute_difference_in_changes_between_members_as_percent_of_their_mean_size": 8.5}, "LAK against r²SCAN": {"on_each_member's_sign": {"agree": 3, "disagree": 0}, "on_each_pair's_order": {"agree": 2, "disagree": 0, "too_close_to_tell": 1}, "mean_difference": -0.0367, "mean_absolute_difference_as_percent_of_the_mean_size": 2.9, "mean_absolute_difference_in_changes_between_members_as_percent_of_their_mean_size": 8.5}, "HSE06 against r²SCAN": {"on_each_member's_sign": {"agree": 3, "disagree": 0}, "on_each_pair's_order": {"agree": 2, "disagree": 1}, "mean_difference": 0.293, "mean_absolute_difference_as_percent_of_the_mean_size": 29.3, "mean_absolute_difference_in_changes_between_members_as_percent_of_their_mean_size": 86.4}, "r²SCAN with spin–orbit coupling against r²SCAN": {"on_each_member's_sign": {"agree": 2, "disagree": 0}, "on_each_pair's_order": {"agree": 1, "disagree": 0}, "mean_difference": 0.395, "mean_absolute_difference_as_percent_of_the_mean_size": 35.6, "mean_absolute_difference_in_changes_between_members_as_percent_of_their_mean_size": 0.8}}}]}